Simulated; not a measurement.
{"formula": "(NH4)2CuBr4·2H2O", "space_group": "P4_2/mnm", "property": "relaxed structure and formation energy", "method": {"name": "r²SCAN+rVV10", "program": "dft", "known_error": "On molecular and organic crystals with hydrogen in our tests, none with a Hubbard U, it put 14 formation energies 0.1 eV per atom below their measured enthalpies, and made volumes 5% too small, on average. Its competing phases and elements may have used any of our builds. Put on one zero, their energies agreed within 0.13 meV per atom in nine of ten, but about one magnetic run in fifty ended in another state."}, "notes": ["The hull is built from a list of measured and predicted phases of these elements, in the same method. Most of those were relaxed by a learned potential and then loosely by DFT, which in a few left the potential's cell as it was.", "In our tests the cohesive energies of 22 transition metals missed by 0.4 eV per atom on average, and a compound carries its elements' errors in proportion.", "The formation energy leaves out zero-point energy, which matters with so much hydrogen, and in our tests those of compounds rich in N–H bonds lay 0.06 to 0.19 eV per atom below their measured enthalpies.", "The cohesive energy is relative to free atoms, and not to free molecules.", "A label such as H1 counts that element's sites, in the structure's order.", "r²SCAN binds monovalent Cu in oxides too weakly against divalent Cu and the metal, by about 0.1 eV for each Cu atom in our test against measurement. So it makes Cu₂O unstable against CuO and Cu, though the real one is stable. r²SCAN binds monovalent Cu in halides too weakly against divalent Cu and the metal, by 0.3 to 0.5 eV for each Cu atom in our tests against measurement. So it makes the real CuCl, CuBr and CuI unstable, and halides with less Cu too stable.", "Without a U, the gap in r²SCAN+rVV10 of a compound with moments on an open d shell can be several times too narrow.", "r²SCAN+rVV10 can choose the wrong magnetic order, or give one to a crystal that really has none."], "structure": {"cell": {"a": 7.852, "c": 8.204}, "sites": [["N", "4d", 0, 0.5, 0.25], ["H", "8j", 0.0716, 0.0716, 0.3055], ["H", "16k", 0.0794, 0.5718, 0.1777], ["Cu", "2a", 0, 0, 0], ["O", "4e", 0, 0, 0.2361], ["Br", "4f", 0.2181, 0.2181, 0], ["Br", "4g", 0.2792, 0.7208, 0]], "relaxed_in": "r²SCAN+rVV10", "before_relaxation": {"source": "a measured one from the Crystallography Open Database", "space_group": "P4_2/mnm", "cell": {"a": 7.899, "c": 8.212}, "sites": [["N", "4d", 0, 0.5, 0.25], ["H", "8j", 0.0762, 0.0762, 0.3127], ["H", "16k", 0.0553, 0.6004, 0.1807], ["Cu", "2a", 0, 0, 0], ["O", "4e", 0, 0, 0.2364], ["Br", "4f", 0.216, 0.216, 0], ["Br", "4g", 0.2784, 0.7216, 0]]}}, "values": {"formation_energy_eV_per_atom": -0.704, "energy_above_hull_meV_per_atom": 6, "cohesive_energy_eV_per_atom": 3.25, "band_gap_eV": 1.2, "gap_is_direct": false, "least_direct_gap_eV": 1.58, "density_g_per_cm3": 2.99, "volume_Å3_per_atom": 12.04, "magnetic_order": "ferromagnetic", "kind_of_order_is_decided_in_this_method": true, "net_moment_μB_per_formula_unit": 1.0, "dimensions_of_bonding": 0, "is_polar": false, "nearest_neighbours_Å": {"H–O": 0.98, "N–H": 1.03, "Cu–O": 1.94, "H–Br": 2.3, "Cu–Br": 2.42}, "neighbours": {"N": "4 H at 1.03 Å", "H1": "1 O at 0.98 Å, facing 1 Br at 2.30 Å (O–H···Br 172°)", "H2": "1 N at 1.03 Å, facing 1 Br at 2.44 Å (N–H···Br 175°)", "Cu": "2 O at 1.94 Å (180° apart) and 4 Br (2 at 2.42 and 2 at 3.10 Å) [CuO₂Br₄ octahedron, uneven bonds]", "O": "2 H at 0.98 Å (109° apart) and 1 Cu at 1.94 Å", "Br1": "1 Cu at 2.42 Å", "Br2": "2 H at 2.30 Å (bonded to other atoms) and 1 Cu at 3.10 Å"}, "lowest_mixture_of_other_formulas": [{"formula": "NH4Br", "space_group": "P-43m", "share_of_atoms": 0.571, "formation_energy_eV_per_atom": -0.6, "structure_is_from": "the Materials Project"}, {"formula": "CuBr2·4H2O", "space_group": "P2_1/c", "share_of_atoms": 0.357, "formation_energy_eV_per_atom": -0.946, "structure_is_from": "the Materials Project"}, {"formula": "CuBr2", "space_group": "C2/m", "share_of_atoms": 0.071, "formation_energy_eV_per_atom": -0.422, "structure_is_from": "the Materials Project"}], "energy_above_that_mixture_meV_per_atom": 6}, "measured": ["Measured at an unlisted temperature: a = 7.899 Å and c = 8.212 Å (Kristallografiya 44, 623, 1999; COD 1522319). The relaxed volume is 1.3% smaller. In the measured cell, the relaxed fractional coordinates put every atom but H within 0.03 Å of its measured place, and every H within 0.30 Å. A measured place of H is often rough, above all where it was found with X-rays, which hardly see H and put it too near the atom that it is bonded to.", "Measured: volume 12.20 Å³/atom (diffraction)."], "notes_on_the_results": {"notes": ["DFT reaches this structure both by itself and after a learned potential has taken the relaxation's first steps. No distortion of lower symmetry was looked for, except any that an order of spins or orbitals brings, so the crystal may be unstable against one.", "The strongest bonds, judged by their lengths, form separate CuO₂H₄Br₄ and NH₄ groups, and the shortest contact between those is H–Br at 2.30 Å. That joins two of one kind of part, and not parts of different kinds. Between atoms other than H it is O–Br at 3.27 Å.", "The formation energy is relative to N₂ molecules, H₂ molecules, fcc Cu, O₂ molecules and solid Br₂.", "Another structure of this formula, a measured one (COD 7214573) in space group P-42_1m, lies 3 meV per atom below the crystal, which counts as a tie, and has nearly the same volume.", "The relaxed crystal is itself among the listed phases, one from the Materials Project, and the Materials Project or the COD lists a sample in its space group.", "The band gap runs from the top of the valence bands at Γ in the majority spin to the bottom of the conduction bands at A in the other. The least direct gap within one spin lies at a point near k = (0.22, 0, 0.11). Here k is in the reciprocal axes of the conventional cell."]}, "run_times": {"relaxation_and_ground_state": ["The learned potential PET-MAD, first guess at the structure, which DFT may not use (42 atoms): 16 s on 4 vCPUs (Intel Xeon).", "r²SCAN+rVV10 single point, 6 runs (spin-polarised): from 5 s (42 atoms, 3×3×3 k-mesh) to 15 s (84 atoms, 8 k-points, light settings) on 16 vCPUs, summing to 53 s.", "r²SCAN+rVV10 single point (42 atoms, 3×3×3 k-mesh, light settings): 13 s on 4 vCPUs (Intel Xeon).", "r²SCAN+rVV10 relaxation, 5 runs (spin-polarised): from 16 s (42 atoms, 96 k-points, 2 steps) to 60 s (84 atoms, 48 k-points, 2 steps) on 16 vCPUs (Intel Xeon), summing to 2.3 min.", "r²SCAN+rVV10 single point with band energies, 2 runs (42 atoms, 96 k-points, spin-polarised): 23 s (bands at 34 k-points) and 38 s (bands at 24 k-points) on 16 vCPUs (Intel Xeon).", "Together these used 69 vCPU-minutes."]}}